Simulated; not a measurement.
{"film": "amorphous In–Ga–Zn oxide (In:Ga:Zn = 2:1:2)", "defect": "an oxygen vacancy", "method": "Plane-wave PAW DFT in VASP 6.6.1, with the potentials In_d, Ga_d_GW, Zn, O and H, at 450 eV, in a periodic amorphous cell of about 72 metal atoms, made self-consistent at the one k-point (¼, ¼, ¼). Each run begins with a rough one in PBEsol, which in a charged cell gives a BRMIX warning, as it starts from neutral atoms. Every run is a single point at a structure that r²SCAN relaxed in our DFT code, in a cell that a learned potential had quenched. A defect's structure is a minimum from a search about one site. It needn't be the lowest there, nor its charge the stable one. The cell has one defect for about 100 O, and a uniform background cancels any charge. Its O are matched to the perfect film's by the least movement, which also names any vacant site, and a distance from the defect is from the nearest of that site and its H. The O K edge is the absorption of X-rays by one O's 1s electron, in the dipole approximation, as the mean of three polarisations. The cell is made self-consistent, without spin, with a whole 1s electron or half of one taken from that O and from the cell, in the meta-GGA r²SCAN or LAK. With that density held, the empty levels are found at four special k-points. A line's energy is its level, plus the cost in total energy of the whole hole in the same functional, plus one constant for each method, which puts crystalline ZnO's highest peak at 537.6 eV, the median of seven published spectra, which span 1.1 eV. Lines are Gaussians, 1 eV wide at half height, and there are no vibrations or excitations of a second electron. Everything is for 528 to 548 eV. The edge is where the cross-section first reaches 0.25 Mb, the mean energy is weighted by it, and a peak is a maximum that stands out by 3% of the highest. An initial-state shift is the depth of r²SCAN's 1s level with no hole, less the mean in the perfect cell. For that, the levels of the half of the atoms that lie furthest from the defect are aligned with the perfect cell's. The O is the hydroxyl's, or at a vacancy the one within 4 Å whose level the vacancy changes most, up or down. It's compared with the O at the same site of the perfect film. A film's spectrum would be the mean over all its O. In, Ga and Zn count as bonded to O within 2.65, 2.35 and 2.5 Å, and to H within 2.45, 2.2 and 2.25, and H to O within 1.3.", "film's_making": "The film is modelled by 7 cubic, periodic and stoichiometric cells of 161 atoms, with no surface and no hydrogen of their own. A learned potential cooled each from a melt, at 10 K/ps from 1,900 to 700 K, at no pressure. 1 more of this film's cells was dropped for beginning to crystallise. r²SCAN relaxed the cells to zero pressure, though a cube keeps a shear stress of about 1 GPa, and aged them: it put a vacancy (neutral, and +2) or a proton at each O, or a hydride beside each metal atom, relaxed, undid that and relaxed again, and kept any form that was over 0.04 eV lower with no O–O or metal–metal bond. A wider search can still find lower ones. A sputtered or ALD film isn't made so, and its structure may differ.", "known_errors": "At three sites in r²SCAN with a whole hole, a 3×3×3 mesh in place of the four k-points changed the cross-section by 1% on average, and moved the edge and peaks by at most 0.1 eV, though a faint peak can come or go. No larger cell was tried, and no second code has repeated a spectrum.", "lab_check": "Six measured peaks of crystalline β-Ga₂O₃, In₂O₃ and Mg(OH)₂ were compared with our nearest ones. On the scale that we had fixed beforehand, from the highest peaks of ZnO and MgO, r²SCAN's with a whole hole were 1.0 eV off on average, or 30% of the peaks' spacing, which misses our bar of 15%. That matched different peaks of MgO, so after seeing the spectra we set the scale here on ZnO alone. On it the miss is 0.5 eV (15%) with a whole hole in either functional, which is no fresh test. Half a hole does as well on the oxides, but gives no separate first peak in the hydroxide. The heights weren't checked, and we found no measured spectrum of a film like these or of a defect.", "series": "O K edges: oxygen vacancies in amorphous In–Ga–Zn oxide (In:Ga:Zn = 2:1:2)", "cell": {"name": "cell 1, site 81", "atoms_with_no_defect": "In28 Ga14 Zn28 O91", "side_Å": 12.74, "film's_density_g/cm³": 6.03}, "charge": "0", "metals_about_the_vacant_site_in_the_perfect_film": "InGaZn2", "atoms_within_4_Å_of_the_defect_or_described_below,_by_their_numbers_in_this_cell,_xyz_in_Å": "the vacant site: 0.00 0.00 0.00; Zn 69: 0.35 -1.12 -1.07; Ga 28: -1.69 0.29 0.39; Zn 48: 0.72 1.35 -0.92; O 87: -1.12 -0.14 2.35; O 148: -2.32 1.05 -1.26; O 152: 1.22 -2.62 -0.08; In 15: 0.97 -0.38 2.74; O 103: 1.33 1.66 2.11; O 125: 2.61 -0.55 1.44; O 96: -1.12 -2.05 -1.95; O 156: -2.05 2.00 1.21; O 111: -2.84 -1.21 0.51; O 147: 1.79 -0.64 -2.52; O 107: 2.64 1.73 -0.57; O 88: 0.09 3.24 -0.42; O 113: -0.29 2.01 -2.69; Zn 67: -1.55 0.43 -2.97; In 1: -0.27 3.15 1.62; Ga 35: 2.89 -2.12 0.44; Ga 33: 3.16 1.35 1.21; Zn 43: -1.54 2.99 -1.51; In 22: -2.39 -3.02 -0.45", "about_this_form": ["In r²SCAN this form's highest filled level lies 0.3 to 0.7 eV under the conduction edge. "], "O": "atom 147", "is": "the most changed O within 4 Å", "neighbours_(and_how_many_O_each_metal_has)": "Ga at 1.85 Å (4 O), Ga at 1.87 Å (4 O), Zn at 2.09 Å (3 O)", "from_the_defect_Å": 3.16, "in_the_perfect_film": "Ga at 1.88 Å (4 O), Ga at 1.89 Å (4 O), Zn at 1.99 Å (4 O)", "moved_from_there_Å": 0.05, "initial-state_shift_in_r²SCAN_eV": 0.1, "of_which_the_change_from_the_perfect_film_eV": -0.31, "absorption_in_the_perfect_film": {"cross-section_in_Mb_at_every_0.5_eV_from_528_eV": {"r²SCAN, whole hole": "0.00 0.00 0.00 0.00 0.00 0.00 0.01 0.03 0.09 0.17 0.30 0.56 0.90 1.19 1.26 1.06 0.96 1.05 1.14 1.01 0.90 0.92 0.88 0.68 0.51 0.39 0.30 0.26 0.27 0.28 0.30 0.37 0.40 0.33 0.27 0.27 0.28 0.30 0.32 0.34 0.33", "r²SCAN, half a hole": "0.00 0.00 0.00 0.00 0.00 0.01 0.03 0.07 0.11 0.18 0.30 0.47 0.67 0.91 1.01 0.99 1.00 1.18 1.31 1.23 1.23 1.38 1.30 1.01 0.76 0.56 0.43 0.38 0.36 0.36 0.42 0.48 0.45 0.37 0.34 0.33 0.34 0.35 0.37 0.37 0.37", "LAK, whole hole": "0.00 0.00 0.00 0.00 0.00 0.00 0.01 0.04 0.10 0.18 0.32 0.57 0.90 1.17 1.19 1.00 0.96 1.07 1.12 0.98 0.86 0.87 0.84 0.65 0.47 0.37 0.30 0.25 0.26 0.27 0.29 0.36 0.39 0.33 0.27 0.27 0.27 0.29 0.30 0.32 0.32"}, "peaks_in_eV_(and_Mb)": {"r²SCAN, whole hole": "534.8 (1.27), 536.9 (1.14), 543.9 (0.40)", "r²SCAN, half a hole": "537.0 (1.31), 538.6 (1.40), 543.5 (0.48)", "LAK, whole hole": "534.8 (1.22), 536.9 (1.12), 543.9 (0.39)"}, "edge_eV": {"r²SCAN, whole hole": 532.84, "r²SCAN, half a hole": 532.84, "LAK, whole hole": 532.79}, "mean_energy_eV": {"r²SCAN, whole hole": 538.43, "r²SCAN, half a hole": 538.86, "LAK, whole hole": 538.4}}, "absorption_with_the_defect": {"cross-section_in_Mb_at_every_0.5_eV_from_528_eV": {"r²SCAN, whole hole": "0.00 0.00 0.00 0.00 0.00 0.01 0.05 0.08 0.14 0.27 0.53 0.85 0.97 0.97 0.90 0.78 0.88 1.07 1.03 0.92 0.91 0.97 0.85 0.64 0.52 0.40 0.32 0.30 0.30 0.30 0.33 0.39 0.40 0.36 0.33 0.31 0.30 0.30 0.31 0.31 0.31", "r²SCAN, half a hole": "0.00 0.00 0.00 0.00 0.01 0.04 0.06 0.10 0.17 0.31 0.51 0.67 0.79 0.87 0.81 0.78 0.97 1.16 1.14 1.08 1.21 1.36 1.20 0.96 0.73 0.54 0.45 0.41 0.39 0.40 0.45 0.48 0.46 0.44 0.40 0.36 0.36 0.35 0.35 0.35 0.34", "LAK, whole hole": "0.00 0.00 0.00 0.00 0.00 0.01 0.05 0.09 0.14 0.27 0.54 0.86 0.96 0.94 0.86 0.76 0.89 1.05 0.99 0.90 0.88 0.94 0.81 0.60 0.48 0.38 0.31 0.29 0.29 0.30 0.32 0.38 0.39 0.35 0.33 0.31 0.30 0.29 0.30 0.30 0.30"}, "peaks_in_eV_(and_Mb)": {"r²SCAN, whole hole": "534.1 (0.97), 536.6 (1.08), 538.5 (0.97), 543.8 (0.40)", "r²SCAN, half a hole": "534.5 (0.87), 536.7 (1.17), 538.5 (1.36), 543.5 (0.48)", "LAK, whole hole": "534.0 (0.96), 536.6 (1.05), 538.5 (0.94), 543.8 (0.39)"}, "edge_eV": {"r²SCAN, whole hole": 532.45, "r²SCAN, half a hole": 532.3, "LAK, whole hole": 532.43}, "mean_energy_eV": {"r²SCAN, whole hole": 538.43, "r²SCAN, half a hole": 538.78, "LAK, whole hole": 538.4}}, "change_from_the_perfect_film_eV": {"edge": {"r²SCAN, whole hole": -0.38, "r²SCAN, half a hole": -0.53, "LAK, whole hole": -0.36}, "mean energy": {"r²SCAN, whole hole": -0.01, "r²SCAN, half a hole": -0.08, "LAK, whole hole": 0.0}}, "run_times": ["r²SCAN ground state, with core levels and field gradients, in VASP, 2 runs (160 to 161 atoms): 555 to 644 s each on 16 vCPUs (Intel Xeon).", "r²SCAN single point with a core hole, and its absorption at that density, in VASP, 2 runs (160 to 161 atoms): 1,619 to 2,355 s each on 16 vCPUs (AMD EPYC, Intel Xeon).", "r²SCAN single point with half a core hole, and its absorption at that density, in VASP, 2 runs (160 to 161 atoms): 2,446 to 2,523 s each on 16 vCPUs (AMD EPYC, Intel Xeon).", "LAK single point with a core hole, and its absorption at that density, in VASP, 2 runs (160 to 161 atoms): 2,081 to 2,121 s each on 16 vCPUs (Intel Xeon).", "LAK ground state, with core levels and field gradients, in VASP, 2 runs (160 to 161 atoms): 620 to 770 s each on 16 vCPUs (AMD EPYC)."]}